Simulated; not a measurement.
{"formula": "SrPd2In2", "space_group": "I4/mmm", "property": "optical response and colour of a metal", "method": {"name": "r²SCAN", "program": "dft", "known_error": "In our tests on 21 metals, its reflectance near 633 nm missed the measured one by 4 percentage points in the median, but by 19 to 28 in copper, TiN and AuAl₂, and in an earlier test by 38 in VN."}, "notes": ["The spectrum is that of independent particles, without local fields or spin–orbit coupling. The free electrons' damping isn't calculated, but taken as 0.1 eV. The transitions between bands are smeared by 0.1 eV, and their lifetimes, which would smooth peaks and dips, are left out.", "A reflectance is a flat surface's at normal incidence, and the colour is that of its mirror reflection in daylight. They and ε are means over polarisations. The film is free-standing and has that mean ε, and the sunlight is AM1.5G. The sphere is far smaller than the wavelength, and a value for a range is a mean over photon energy.", "The lowest plasmon is taken as the first energy at which ε₁ rises through zero with an ε₂ under 2, or under 5 if that zero is sharp. The strongest peak of energy loss can lie far higher. Over 8 eV ε₁ often grazes zero, so the plasmon can be many eV wide, and another zero could have counted. Its energy hasn't been tested against measurement."], "caution": "The crystal's structure or ground state is in some doubt; see the notes after the results.", "structure": {"cell": {"a": 4.692, "c": 21.404}, "sites": [["Sr", "4e", 0, 0, 0.1319], ["Pd", "4d", 0, 0.5, 0.25], ["Pd", "4e", 0, 0, 0.4332], ["In", "4c", 0, 0.5, 0], ["In", "4e", 0, 0, 0.3097]], "relaxed_in": "r²SCAN", "starting_structure": "a calculated one from the Alexandria database"}, "values": {"unscreened_plasma_energy_of_free_electrons_eV": 4.97, "least_unscreened_plasma_energy_over_polarisations_eV": 1.96, "polarisation_of_plasmon_and_onset": "across c", "lowest_plasmon_eV": 10.56, "interband_onset_eV": null, "reflectance_percent": {"450 nm": 46, "550 nm": 69, "633 nm": 77, "650 nm": 77}, "permittivity_at_633_nm": {"ε1": -13, "ε2": 7.7}, "interband_ε2": {"0.5 eV": 65, "0.75 eV": 65, "1 eV": 35, "1.25 eV": 22, "1.5 eV": 17, "2 eV": 6.7, "3 eV": 5.6, "5 eV": 4.8}, "plasmonic_quality_−ε1/ε2_at_633_nm": 1.7, "colour_CIELAB": {"L*": 86, "a*": 0, "b*": 20, "C*": 20}, "sunlight_absorbed_by_an_opaque_piece_percent": 28, "daylight_through_a_10_nm_film_percent": 49, "width_of_hyperbolic_range_eV": 0.0, "absorption_of_a_small_sphere_in_water_um2_per_um3": {"400 to 700 nm": 37, "700 to 1350 nm": 3.7}, "mean_interband_ε2_from_800_to_2500_nm": 39}, "ground_state": {"method": "r²SCAN", "program": "dft", "energy_above_hull_meV_per_atom": 37, "magnetic_order": "none"}, "notes_on_the_results": {"notes": ["The free electrons' plasma energy is 4.97 eV (5.9 across c and 2.0 along c). The plasmon is given for light polarised across c, where the crystal conducts best. That polarisation's ε₁ first rises through zero at 6.10 eV, but with an ε₂ of 3.1 that is too damped to count as a plasmon. With such a loss a zero counts only if its width is under a fifth of its energy, and this one's width is 2.66 eV. The lowest zero that is sharp, or has little loss, is the plasmon at 10.56 eV.", "Up to 8 eV, the mean ε₂ of the transitions between bands has a local peak of 6.0 at 2.8 eV. For light polarised across c, the ε₂ of the transitions between bands is already over 1 at 0.3 eV, the lowest energy that is looked at, so no onset is given. A clear window, in which it stays under 1 just above the plasmon, is looked for only where the plasmon lies under 5 eV.", "Between 0.5 and 5 eV, a small sphere of it in water absorbs with its most prominent peak at 3.32 eV, where its cross-section for each volume is 69 μm² per μm³ and ε is −1.9 + 4.2i. The sphere's plasmon needs ε₁ near −3.5 and a small ε₂.", "From 3.85 eV to 4.74 eV, ε₁ is negative for one polarisation and positive for another, and that is the widest of several such stretches. But to count as hyperbolic it has to be larger in size than ε₂ in both, and no such range is 0.05 eV wide. Within that stretch it comes nearest at 4.62 eV, where ε is −0.52 + 4.8i across c and 0.68 + 6.2i along c.", "The remaining notes are on the crystal's structure and ground state.", "Another structure of this formula, one from Alexandria in space group P4/nmm, lies 13 meV per atom below the crystal."]}, "run_times": {"this_property": ["r²SCAN single point with independent-particle optics (10 atoms, 243 k-points, 172 bands, k·p interpolation between the k-points): 2.5 min on 4 vCPUs (Intel Xeon)."]}}